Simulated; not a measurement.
{"formula": "KMnScTe3", "space_group": "Cmcm", "property": "Bader charges", "method": {"name": "r²SCAN+rVV10, with Bader's analysis of the density", "program": "our DFT code", "known_error": "In our tests on over 100 crystals, our DFT code's and VASP's mean charges of an element differed by 0.01 e in the median, and by about 0.3 e at most, in perchlorates, where our DFT code's match a calculation with all the electrons."}, "notes": ["A Bader charge is not an oxidation state: in a salt it's usually smaller, and in an alloy it also counts how the atoms share the space.", "Our own script averages the atoms' charges, and gives any maximum of the density on a bond between two like atoms of a non-metal or metalloid to those atoms.", "The values leave out spin–orbit coupling.", "The remaining notes are on the crystal's structure and ground state.", "Without a U, the gap in r²SCAN+rVV10 of a compound with moments on an open d shell can be several times too narrow.", "With spin–orbit coupling a gap in r²SCAN+rVV10 is usually too narrow, so it needn't be nearer the real one than the gap without.", "r²SCAN+rVV10 can choose the wrong magnetic order, or give one to a crystal that really has none."], "caution": "The crystal's structure or ground state is in some doubt; see the notes after the results.", "structure": {"cell": {"a": 4.251, "b": 15.453, "c": 11.229}, "sites": [["K", "4c", 0, 0.2484, 0.25], ["Mn", "4c", 0, 0.5368, 0.25], ["Sc", "4a", 0, 0, 0], ["Te", "4c", 0, 0.9297, 0.25], ["Te", "8f", 0, 0.3716, 0.5495]], "relaxed_in": "r²SCAN+rVV10", "starting_structure": "a calculated one from the Alexandria database"}, "values": {"mean_charges_e": {"K": 0.81, "Mn": 0.86, "Sc": 1.7, "Te": -1.12}, "mean_basin_volumes_Å3": {"K": 22.1, "Mn": 15.3, "Sc": 12.0, "Te": 45.0}}, "ground_state": {"method": "r²SCAN+rVV10", "program": "our DFT code", "energy_above_hull_meV_per_atom": 0, "magnetic_order": "antiferromagnetic"}, "notes_on_the_results": {"notes": ["The remaining notes are on the crystal's structure and ground state.", "The ground state's band edges weren't searched for again with spin–orbit coupling, so its gap with that may be too wide."]}, "run_times": {"this_property": ["Our DFT code, r²SCAN+rVV10 single point with Bader charges (24 atoms, 60 k-points, spin-polarised): 68 s on 16 vCPUs (Intel Xeon)."]}}